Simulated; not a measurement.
{"formula": "Sr2Cu3AuAl4", "space_group": "P-4m2", "property": "Bader charges", "method": {"name": "r²SCAN, with Bader's analysis of the density", "program": "our DFT code", "known_error": "In our tests on over 100 crystals, our DFT code's and VASP's mean charges of an element differed by 0.01 e in the median, and by about 0.3 e at most, in perchlorates, where our DFT code's match a calculation with all the electrons."}, "notes": ["Sites are numbered by element in the order of the structure's list, and are given only where an element's atoms differ by 0.05 e or more.", "A Bader charge is not an oxidation state: in a salt it's usually smaller, and in an alloy it also counts how the atoms share the space.", "Our own script averages the atoms' charges, and gives any maximum of the density on a bond between two like atoms of a non-metal or metalloid to those atoms.", "Electrons between the atoms, as in an electride, count as an atom's unless the density has a maximum there.", "The values leave out spin–orbit coupling."], "structure": {"cell": {"a": 4.339, "c": 10.471}, "sites": [["Sr", "2g", 0, 0.5, 0.2509], ["Cu", "1a", 0, 0, 0], ["Cu", "2g", 0, 0.5, 0.6269], ["Au", "1b", 0.5, 0.5, 0], ["Al", "1c", 0.5, 0.5, 0.5], ["Al", "1d", 0, 0, 0.5], ["Al", "2g", 0, 0.5, 0.8739]], "relaxed_in": "r²SCAN", "starting_structure": "a calculated one from the Alexandria database"}, "values": {"mean_charges_e": {"Sr": 1.36, "Cu": -1.49, "Au": -2.12, "Al": 0.97}, "charges_of_unlike_sites_e": {"Cu1": -0.91, "Cu2": -1.78, "Al1": 0.85, "Al2": 0.86, "Al3": 1.08}, "mean_basin_volumes_Å3": {"Sr": 18.5, "Cu": 24.5, "Au": 31.0, "Al": 13.9}}, "ground_state": {"method": "r²SCAN", "program": "our DFT code", "energy_above_hull_meV_per_atom": 108, "magnetic_order": "none"}, "run_times": {"this_property": ["Our DFT code, r²SCAN single point with Bader charges (10 atoms, 432 k-points): 51 s on 4 vCPUs (Intel Xeon)."]}}